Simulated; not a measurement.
{"formula": "EuClF", "space_group": "P4/nmm", "property": "relaxed structure and formation energy", "method": {"name": "r²SCAN", "program": "dft", "known_error": "On oxides and halides in our tests, it missed measured formation enthalpies by 0.07 eV per atom and volumes by 1% on average. Its competing phases and elements may have used any of our builds. Put on one zero, their energies agreed within 0.13 meV per atom in nine of ten, but about one magnetic run in fifty ended in another state."}, "notes": ["A learned potential took the relaxation's first steps, and DFT finished it. No distortion of lower symmetry was looked for, except any that an order of spins or orbitals brings, so the crystal may be unstable against one.", "The hull is built from a list of measured and predicted phases of these elements, in the same method. Most of those were relaxed by a learned potential and then loosely by DFT, which in a few left the potential's cell as it was.", "A crystal with this formula and space group has been made, but this one began from another, predicted structure, and needn't have the same arrangement of atoms.", "The formation energy is relative to distorted bcc Eu (antiferromagnetic in r²SCAN), Cl₂ molecules and F₂ molecules.", "r²SCAN can make the volume of a compound of divalent Eu 5% too small.", "r²SCAN can choose the wrong magnetic order, or give one to a crystal that really has none."], "values": {"formation_energy_eV_per_atom": -3.319, "energy_above_hull_meV_per_atom": 182, "cohesive_energy_eV_per_atom": 4.77, "band_gap_eV": 0.81, "gap_is_direct": true, "least_direct_gap_eV": 0.81, "density_g_per_cm3": 5.27, "volume_Å3_per_atom": 21.66, "magnetic_order": "ferromagnetic", "kind_of_order_is_decided_in_this_method": true, "net_moment_μB_per_formula_unit": 7.0, "dimensions_of_bonding": 3, "is_polar": false, "nearest_neighbours_Å": {"Eu–F": 2.61, "Eu–Cl": 2.94}, "neighbours": {"Eu": "4 F at 2.61 Å and 4 Cl at 2.94 Å [EuF₄Cl₄ cube]", "Cl": "4 Eu at 2.94 Å", "F": "4 Eu at 2.61 Å"}, "lowest_mixture_of_other_formulas": [{"formula": "Eu12Cl5F19", "space_group": "P-62m", "share_of_atoms": 0.632, "formation_energy_eV_per_atom": -3.851, "structure_is_by_analogy": true}, {"formula": "EuCl2", "space_group": "P4/n", "share_of_atoms": 0.368, "formation_energy_eV_per_atom": -2.755, "structure_is_by_analogy": true}], "energy_above_that_mixture_meV_per_atom": 128}, "structure": {"origin_choice": 2, "cell": {"a": 4.551, "c": 6.276}, "sites": [["Eu", "2c", 0.25, 0.25, 0.297], ["Cl", "2a", 0.75, 0.25, 0], ["F", "2b", 0.75, 0.25, 0.5]], "relaxed_in": "r²SCAN", "before_relaxation": {"source": "a calculated one from the Open Quantum Materials Database", "space_group": "P4/nmm", "origin_choice": 2, "cell": {"a": 4.361, "c": 6.005}, "sites": [["Eu", "2c", 0.25, 0.25, 0.3036], ["Cl", "2a", 0.75, 0.25, 0], ["F", "2b", 0.75, 0.25, 0.5]]}}, "notes_on_the_results": {"notes": ["Through its 4 Cl and 4 F, Eu shares edges with 12 Eu.", "The crystal lies 182 meV per atom above another structure of this formula, one from the Materials Project in space group P4/nmm too but with its atoms arranged differently. That structure has a formation energy of −3.501 eV per atom and 19.5 Å³ per atom, and is listed with 6 atoms in its primitive cell. On its own mesh of k-points, that structure's gap is 1.1 eV in r²SCAN (a full calculation may find another magnetic order, and a gap that differs by about 1 eV).", "The band gap is direct, at Γ. Both edges of the gap belong to the majority spin. The valence bands are as high at M, to within 0.01 eV. r²SCAN puts europium's filled 4f states too high, so the real gap may be much wider than r²SCAN's."]}, "run_times": {"relaxation_and_ground_state": ["The learned potential PET-OMat, first guess at the structure, which DFT may not use (6 atoms): 11 s on 4 vCPUs (AMD EPYC).", "r²SCAN single point, 15 runs (spin-polarised): from 7 s (6 atoms, 100 k-points, light settings) to 35 s (12 atoms, 144 k-points) on 4 vCPUs (Intel Xeon), summing to 3.7 min.", "r²SCAN relaxation (6 atoms, 150 k-points, spin-polarised, 6 steps): 17 s on 4 vCPUs (Intel Xeon).", "r²SCAN single point with band energies, 2 runs (6 atoms, 288 k-points, spin-polarised): 19 s (bands at 6 k-points) and 32 s (bands at 100 k-points) on 4 vCPUs (Intel Xeon).", "Together these used 20 vCPU-minutes."]}}